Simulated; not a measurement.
{"step": "PH3* → PH2* + H*", "face": "NiSi(010)", "about": "Part of a network of reactions for the thermal atomic layer deposition of NiSi on itself. The slab was cut from the crystal at rev-vdW-DF2's lattice (a = 5.156, b = 3.364, c = 5.600 Å), and is 6.7 Å thick, with its lowest 40% of atoms held and Ni and Si outermost. In rev-vdW-DF2 its surface energy is 16% above that of the lowest face that was tried, (111), at chemical potentials midway between those of the film's equilibria with its two neighbouring solids. In rev-vdW-DF2's tests of this slab with Cl, CO and an adatom, a finer k-mesh than the energies' moved an energy of adsorption by up to 0.01 eV (0.9%), a wider cell (where the site was the same) by 0.05 eV (3.9%), and more held layers by 0.03 eV (2.3%), where the percentages are of those energies' mean size. Large adsorbates in the wide cell also shift the top atoms sideways, by up to 0.5 Å, which those tests don't cover. ", "method": "Plane-wave PAW DFT in our DFT code. rev-vdW-DF2 made the structures and vibrations, from starts that learned potentials proposed, and r²SCAN+rVV10, optB88-vdW and RPBE are single points on those structures. optB88-vdW is close kin to rev-vdW-DF2, so their agreement shows little, and RPBE has no dispersion, so it binds large fragments too weakly. A star marks what is adsorbed. Each fragment is alone in its cell on a clean face, where a film that grows is crowded and rough. Energies are electronic, with no zero-point energy unless they say so. The slab is Ni40Si40, with its lowest 32 atoms held, in a cell of 1.16 nm² by 22.5 Å, with a dipole correction. Its k-mesh is 2×2 shifted for structures and 3×3 shifted for energies, which are extrapolated from a Gaussian smearing of 0.2 eV. Each energy had a search for lower electronic states. rev-vdW-DF2's also tested for a magnet, and the other methods have spin only where it found one. Wavenumbers are with the slab held still, so by the reduced mass the stretch of a bond to one of its atoms is too low, by up to about half where that atom is much the lighter. Reactants and products are each at their lowest found, and apart, from runs that aren't among those timed here. Free molecules and solids were relaxed in rev-vdW-DF2 too, in cells and meshes of their own, and each method has one cutoff for them and the slab. Atoms count as bonded within 1.22 times the sum of their covalent radii plus 0.1 Å, and hollows of different stacking aren't told apart.", "search": "The learned potential PET-MAD began 18 scans and 40 guesses with the bonds half made, and refined the lowest, which it also tried at 24 other places. Another learned potential climbed from 32 copies of the lowest tops. DFT tried 3 of the lowest paths, and a lower one may exist. Moves between sites and conformers are taken to be faster than the step. One calculator jumped between all these structures, which is the likely cause of any warning on its trajectory's energy.", "known_errors": ["Against 15 barriers of small molecules on Ru, Rh, Ir and NiAl, derived from measurements (three are those of functionals that match molecular beams, one of them RPBE), the mean absolute error was 0.41 eV (46% of the mean size) in rev-vdW-DF2, 0.50 (55%) in r²SCAN+rVV10, 0.35 (39%) in optB88-vdW and 0.16 (18%) in RPBE. On average rev-vdW-DF2 put the 7 from the gas 0.56 eV (77%) too low, the 5 splittings on the surface 0.29 eV (31%) too low and the 3 recombinations 0.28 eV (22%) too high. In rev-vdW-DF2, 29 differences between them of over 0.2 eV (0.87 on average) were 58% off, and 86% had the right sign. So rev-vdW-DF2 missed our pass mark (0.2 eV and 25%, with differences under 50% off and 85% right in sign). RPBE met it. Trends between faces are barely tested. No measured case had a halogen, a precursor or a large ligand, or was on Mo or a silicide.", "A random 162 steps were searched again on PET-MAD alone, about three times as hard and from another seed. In rev-vdW-DF2 its top was over 0.1 eV lower (about 14% of a typical barrier) in 24, and that much higher in 11. Only 10 of the lower ones were converged saddles that lead to the products, and those were at most 0.5 eV lower.", "As a test of the program alone, VASP made r²SCAN+rVV10 single points on the same structures for 1099 steps of smaller fragments without spin. Its barriers differed from our DFT code's by a mean 0.004 eV (0.6% of their mean size), and by at most 0.03."], "outcome": "The top is a saddle that was converged on DFT's forces, with a negative curvature along its mode. DFT relaxations from its two sides gave the structures before and after it. Those could stop at 0.05 eV/Å, so either may be a shelf and no true minimum.", "top_above_the_reactants_eV": {"rev-vdW-DF2": 0.42, "r²SCAN+rVV10": 0.41, "optB88-vdW": 0.47, "RPBE": 0.49, "range": "0.08 eV, 18% of their mean size (0.06 eV without RPBE)"}, "top_above_the_free_molecule_eV": {"rev-vdW-DF2": -0.6, "r²SCAN+rVV10": -0.75, "optB88-vdW": -0.54, "RPBE": -0.02, "range": "0.73 eV, 153% of their mean size (0.21 eV without RPBE)", "signs": "too near zero to tell"}, "reaction_energy_eV": {"rev-vdW-DF2": -0.7, "r²SCAN+rVV10": -0.89, "optB88-vdW": -0.66, "RPBE": -0.6, "range": "0.29 eV, 41% of their mean size (0.23 eV without RPBE)", "signs": "agree"}, "rates": {"about": "By transition-state theory, at kT/h over the highest in free energy of the top and the two sides, with no tunnelling, diffusion or count of equivalent paths. Where two fragments meet, a constant is per site, and is to be multiplied by both coverages. The adsorbate's atoms vibrate harmonically on a rigid slab, with imaginary modes and those under 50 cm⁻¹ raised to that, which understates the entropy of what is loosely bound.", "°C": [200, 300, 400], "forward": {"rev-vdW-DF2_zero_point_change_to_the_top_eV": -0.05, "rev-vdW-DF2_prefactor_over_the_top_at_300_°C_per_s": "9.7e+11", "log10_rate_constant_per_s": {"rev-vdW-DF2": [8.0, 8.7, 9.2], "r²SCAN+rVV10": [8.2, 8.8, 9.3], "optB88-vdW": [7.5, 8.3, 8.9], "RPBE": [7.4, 8.2, 8.7], "range": [0.8, 0.6, 0.6], "range_without_RPBE": [0.7, 0.5, 0.4]}}, "backward": {"rev-vdW-DF2_zero_point_change_to_the_top_eV": -0.01, "rev-vdW-DF2_prefactor_over_the_top_at_300_°C_per_s": "8.0e+12", "log10_rate_constant_per_s": {"rev-vdW-DF2": [1.1, 3.2, 4.6], "r²SCAN+rVV10": [-0.8, 1.6, 3.3], "optB88-vdW": [1.0, 3.1, 4.6], "RPBE": [1.5, 3.5, 4.9], "range": [2.3, 1.9, 1.6], "range_without_RPBE": [1.9, 1.6, 1.3]}}, "from_the_gas": {"about": "Of an ideal gas that is trapped at every collision, and then either leaves or takes this step, on 15 sites a nm².", "collisions_per_site_and_s_at_10_Pa": [14000.0, 13000.0, 12000.0], "log10_chance_per_collision": {"rev-vdW-DF2": [0.0, 0.0, -0.1], "r²SCAN+rVV10": [0.0, 0.0, 0.0], "optB88-vdW": [0.0, -0.1, -0.2], "RPBE": [-3.9, -3.8, -3.7], "range": [3.9, 3.8, 3.7], "range_without_RPBE": [0.0, 0.1, 0.2]}}}, "in_rev-vdW-DF2": {"apart": {"PH3*": "P to 1 Ni", "H*": "H to 1 Si", "PH2*": "P to 1 Ni and 1 Si"}, "along_the_path": {"before": {"eV_against_the_top_on_the_structures_mesh": -0.15, "parting_P1–H3_Å": 1.42, "bonded": "P to 1 Si"}, "top": {"eV_against_the_top_on_the_structures_mesh": 0.0, "parting_P1–H3_Å": 1.49, "bonded": "P to 1 Ni and 1 Si"}, "after": {"eV_against_the_top_on_the_structures_mesh": -0.74, "parting_P1–H3_Å": 3.12, "bonded": "P to 1 Ni and 1 Si; H to 2 Ni"}}, "at_the_top": {"bonds_to_the_slab_Å": {"P1–Si(s)": [2.38], "P1–Ni(s)": [2.7]}, "own_bonds_Å": {"P1–H2": 1.42, "P1–H3": 1.49, "P1–H4": 1.43}, "bader_charge_e": -0.1, "bader_charges_e": {"P1": 1.04, "H2": -0.43, "H3": -0.29, "H4": -0.42}, "work_function_eV": {"clean": 5.01, "with_it": 4.43}, "d_band_centre_of_the_bonded_atoms_when_clean_eV": -1.77, "largest_move_of_a_slab_atom_Å": 0.14, "wavenumbers_cm-1": "92i 115 199 305 389 556 878 950 988 1735 2244 2333", "structure_Å": "P1 0.00 0.00 1.81; H2 0.34 -1.17 2.55; H3 -1.48 -0.20 1.75; H4 0.07 0.99 2.85; Si(s) 1.50 0.28 -0.02; Ni(s) -1.91 -0.65 0.02"}}, "notes": ["No barrier was sought between the gas and its adsorbed state."], "run_times": ["a search for a fragment's poses with the learned potential PET-MAD (84 atoms): 121 s on 16 vCPUs (AMD EPYC).", "a search for a step's saddles with the learned potential PET-MAD (84 atoms): 374 s on 16 vCPUs (Intel Xeon).", "rev-vdW-DF2 search for a saddle and its ends in our DFT code, with the learned potential PET-MAD choosing the steps (84 atoms): 946 s on 16 vCPUs (AMD EPYC).", "rev-vdW-DF2 relaxation of a slab in our DFT code (80 atoms): 40 s on 16 vCPUs (Intel Xeon).", "rev-vdW-DF2 single point on a slab in our DFT code, with a search for lower electronic states, 3 runs (80 to 84 atoms): 25 to 288 s each on 16 vCPUs (AMD EPYC, Intel Xeon).", "r²SCAN+rVV10 single point on a slab in our DFT code, with a search for lower electronic states, 2 runs (80 to 84 atoms): 188 to 243 s each on 16 vCPUs (AMD EPYC, Intel Xeon).", "optB88-vdW single point on a slab in our DFT code, with a search for lower electronic states, 2 runs (80 to 84 atoms): 45 to 48 s each on 16 vCPUs (AMD EPYC, Intel Xeon).", "RPBE single point on a slab in our DFT code, with a search for lower electronic states, 2 runs (80 to 84 atoms): 28 to 160 s each on 16 vCPUs (AMD EPYC, Intel Xeon).", "searches for saddles and their ends with a learned potential, and not DFT (84 atoms): 20 s on one shared H100.", "rev-vdW-DF2 force constants of an adsorbate by finite differences in our DFT code (84 atoms): 259 s on 16 vCPUs (AMD EPYC)."]}